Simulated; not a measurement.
{"material": "amorphous SiO₂/largely crystalline HfO₂ with an oxide layer of 75% Zr and 25% Ti", "family": "dipole layers between amorphous silica and largely crystalline hafnia", "design": {"dopant": "Zr", "codopant": "Ti", "share": 25}, "added_cations_1e14_per_cm2": {"Ti": 1.81, "Zr": 5.44}, "method": "Learned potentials made this structure. NEP89 quenched the two films, and PET-MAD relaxed them, and then, with every mass set to 25 u, melted the middle of the stack at 5000 K, held it at 3200 K for 4.5 ps, cooled it to 1400 K in 9 ps and then to 100 K, and relaxed it. r²SCAN at 500 eV (PAW, Γ point, dipole correction) then relaxed it for up to 12 steps, towards 0.12 eV/Å. Atoms tagged 0 stayed where the potentials put them, and those tagged 2 moved as one body. The undoped stacks' and crystalline oxides' values were calculated beforehand in the DFT code, with the same PAW files. A threshold shift is the vacuum step of a blank, which is the same stack with a layer of HfO₂, less this stack's.", "check_against_measurements": "This method missed its check: for six elements, differences between mean shifts were 0.32 V off, where 0.25 was allowed and predicting no change gives 0.44. That supports a large change's direction, and not its size. The other quantities are unchecked. Measured with Ti alone, in other stacks: about +0.25 V for 1 nm of its oxide (Maeng et al., Applied Physics Letters 96, 082905, 2010). No measured shift was compared for Zr.", "limits": "There is no silicon channel, gate metal or fixed charge, and the layer was put at the interface by hand. The potentials have no explicit long-range electrostatics. PET-MAD's energies favour large dipoles more than r²SCAN's do, so it probably exaggerates differences between layers. The slab's free faces can set its gap. The melt's height is fixed by an assumed volume for each oxide, which the added thickness mostly repeats.", "note": "This is one small glass. Its step scatters from glass to glass by 0.6 to 1.2 V, depending on the layer, so only the mean of many is a prediction. A state's shares are as the DFT code divides it among the atoms, and another division would give other shares.", "zero_of_the_shifts": "The blank only adds HfO₂ to HfO₂, which should shift nothing, yet its vacuum step lies 0.26 ± 0.05 V from that of the stack with no layer, for an unknown cause. So the zero of these shifts is unsure by about that much, and those from the blank were mostly more negative than the measured ones. This layer's mean shift is negative from the blank and positive from the stack with no layer, so the calculation doesn't show which way it moves a threshold.", "threshold_shift_of_all_cells_V": {"mean": -0.047, "standard_error": 0.061, "cells": 127, "mean_from_the_stack_with_no_layer": 0.218}, "r2SCAN": {"vacuum_step_hafnia_less_silica_eV": 0.751, "slab_gap_eV": 1.021, "highest_filled_state_shares": {"Si": 0.0, "O": 0.95, "Hf": 0.05, "Ti": 0.0, "Zr": 0.0}, "lowest_empty_state_shares": {"Si": 0.02, "O": 0.2, "Hf": 0.0, "Ti": 0.77, "Zr": 0.01}, "threshold_shift_V": -2.617, "largest_force_left_eV_per_angstrom": 0.117, "dopants": {"Ti": {"effective_coordination_number": 4.73, "oxygen_bond_angstrom": 1.922, "share_of_its_oxygens_on_Si": 0.73, "share_of_its_oxygens_on_Hf": 0.27}, "Zr": {"effective_coordination_number": 4.76, "oxygen_bond_angstrom": 2.04, "share_of_its_oxygens_on_Si": 0.57, "share_of_its_oxygens_on_Hf": 0.46}}, "Si_O_Si_bridges": 36, "oxygens_on_one_Si": 24, "O_O_bonds": 0}, "structure_from_the_learned_potentials": {"cell_angstrom": [10.5, 10.5, 29.0], "elements": "Si O O O O Si O Si O O O O O O O O Si O O O O Si Si O Si Si Si Si O O O O O O O O O Si O O O Si Si O O O Si O Si Si Si Si O O Si O O O O O O O Si Si O O Si Si O Si O O O O O O O Hf O O O O O O Hf Hf Hf Hf Hf Hf Hf O O Hf Hf Hf Hf Hf Hf Hf Hf Hf Hf O O O O O Hf O O O Hf O O Hf O O O O O O O O O O O O O Hf O O Hf O O O O O Hf O O O O O Ti O O O Zr O Zr O O O Zr O O O O O Zr Ti O O Zr Zr O O", "tags": "000001100110010111111111100010001000000110111110011101001001010011111110221112121112121112222121111112212212211121221112221222122211222211122112111111111111111111111111", "positions_angstrom": [[9.438, 1.567, 7.262], [3.667, 6.087, 7.421], [10.252, 8.343, 5.641], [7.912, 2.169, 7.415], [0.241, 3.894, 8.543], [2.186, 4.09, 11.131], [8.247, 3.537, 13.328], [0.986, 3.529, 7.169], [6.335, 0.138, 7.176], [6.662, 5.012, 11.17], [5.983, 0.166, 15.611], [3.45, 8.221, 8.944], [4.907, 9.695, 5.284], [1.479, 2.527, 10.72], [9.073, 8.654, 8.141], [0.879, 9.378, 15.416], [3.023, 3.991, 14.308], [7.275, 0.883, 12.996], [2.494, 4.179, 12.718], [7.609, 9.844, 11.084], [1.175, 7.529, 12.628], [6.302, 6.554, 10.579], [8.403, 3.347, 14.964], [3.593, 4.147, 10.332], [10.318, 5.064, 9.615], [6.342, 1.71, 7.531], [2.511, 9.424, 8.354], [1.383, 8.343, 5.845], [10.03, 9.447, 12.891], [2.467, 2.821, 7.292], [5.47, 8.047, 7.225], [5.261, 2.635, 6.715], [8.585, 4.849, 15.575], [9.355, 0.16, 6.481], [1.267, 4.969, 6.495], [10.402, 2.577, 6.406], [9.43, 6.233, 8.881], [3.481, 10.419, 5.696], [10.253, 1.352, 8.656], [2.098, 10.493, 9.52], [5.354, 6.319, 9.293], [2.72, 5.62, 6.175], [3.86, 6.722, 15.5], [9.411, 4.107, 10.568], [5.838, 2.083, 9.028], [6.946, 5.661, 13.751], [0.34, 0.341, 12.767], [7.583, 8.795, 5.896], [6.082, 9.27, 6.361], [8.081, 0.783, 11.607], [7.222, 0.994, 16.339], [9.005, 7.702, 9.422], [2.229, 6.995, 5.411], [10.064, 8.153, 10.554], [9.071, 9.065, 6.552], [2.196, 9.582, 5.126], [8.481, 0.034, 16.021], [1.453, 8.596, 7.451], [3.56, 4.339, 5.508], [9.769, 1.08, 11.693], [3.37, 10.364, 7.336], [1.186, 5.244, 10.514], [4.518, 7.212, 8.233], [3.714, 2.834, 6.195], [7.1, 2.39, 15.414], [0.443, 1.191, 14.077], [10.217, 7.974, 12.168], [6.961, 4.429, 12.744], [6.954, 1.113, 17.888], [2.368, 1.029, 10.748], [3.89, 1.509, 10.957], [3.457, 1.497, 5.265], [0.184, 9.818, 21.848], [3.688, 2.044, 22.056], [8.827, 8.62, 20.099], [3.638, 3.489, 18.279], [1.896, 0.689, 20.005], [7.186, 0.571, 23.436], [5.362, 3.419, 20.301], [7.182, 9.817, 21.849], [0.684, 0.848, 17.728], [7.144, 8.358, 14.088], [1.899, 3.396, 20.241], [5.434, 6.978, 23.867], [7.222, 4.795, 19.715], [3.686, 0.57, 23.435], [7.281, 10.177, 19.705], [3.705, 10.065, 19.712], [3.628, 4.839, 19.79], [1.935, 8.409, 22.332], [8.935, 3.162, 22.352], [8.933, 4.536, 23.821], [1.936, 1.721, 23.872], [8.931, 7.384, 18.414], [5.435, 8.408, 22.332], [0.18, 10.068, 19.679], [2.045, 2.154, 18.6], [6.712, 8.64, 16.018], [1.473, 7.737, 14.605], [5.355, 7.327, 18.676], [1.976, 7.404, 18.452], [7.184, 5.828, 23.446], [3.684, 5.828, 23.446], [5.436, 8.671, 20.193], [8.934, 6.977, 23.867], [5.433, 9.782, 23.799], [7.022, 8.914, 18.024], [1.933, 4.536, 23.821], [5.436, 3.16, 22.353], [5.419, 5.904, 20.106], [5.216, 7.296, 16.282], [0.187, 8.616, 18.23], [0.184, 5.827, 23.445], [3.72, 6.205, 18.308], [3.683, 4.568, 21.867], [0.186, 0.571, 23.435], [8.938, 3.523, 20.216], [6.726, 3.711, 18.16], [9.008, 0.613, 19.677], [0.184, 4.569, 21.865], [5.434, 4.536, 23.82], [7.185, 4.57, 21.866], [1.786, 5.931, 19.839], [0.185, 2.046, 22.056], [8.938, 9.781, 23.8], [1.934, 6.977, 23.865], [3.87, 2.602, 14.397], [3.685, 7.292, 22.05], [0.184, 7.291, 22.048], [8.935, 8.407, 22.332], [5.519, 0.7, 19.969], [0.024, 6.069, 17.817], [1.937, 3.16, 22.352], [8.936, 1.72, 23.874], [7.184, 7.291, 22.049], [7.187, 2.046, 22.057], [0.62, 3.601, 17.98], [3.659, 8.685, 18.248], [0.086, 4.665, 19.711], [5.438, 1.721, 23.874], [1.936, 9.783, 23.8], [9.026, 5.984, 19.852], [7.134, 6.388, 18.313], [3.68, 9.816, 21.847], [9.79, 2.362, 10.16], [7.976, 1.97, 10.493], [5.821, 3.207, 12.592], [3.988, 5.214, 14.85], [6.298, 9.128, 12.494], [7.564, 7.389, 10.04], [10.455, 0.528, 15.938], [8.368, 7.521, 16.151], [9.673, 2.682, 15.701], [3.479, 7.75, 14.316], [5.437, 1.458, 13.939], [5.581, 7.485, 11.657], [10.441, 6.377, 14.933], [1.76, 0.249, 12.018], [1.709, 4.003, 15.234], [3.698, 1.0, 18.201], [5.158, 2.996, 10.578], [8.523, 6.57, 14.513], [2.381, 6.818, 16.301], [1.958, 8.642, 20.162], [0.162, 4.664, 16.277], [5.363, 2.319, 18.64], [9.057, 7.017, 12.758], [4.842, 10.342, 13.068]]}, "structure_after_r2SCAN": {"cell_angstrom": [10.5, 10.5, 29.0], "elements": "Si O O O O Si O Si O O O O O O O O Si O O O O Si Si O Si Si Si Si O O O O O O O O O Si O O O Si Si O O O Si O Si Si Si Si O O Si O O O O O O O Si Si O O Si Si O Si O O O O O O O Hf O O O O O O Hf Hf Hf Hf Hf Hf Hf O O Hf Hf Hf Hf Hf Hf Hf Hf Hf Hf O O O O O Hf O O O Hf O O Hf O O O O O O O O O O O O O Hf O O Hf O O O O O Hf O O O O O Ti O O O Zr O Zr O O O Zr O O O O O Zr Ti O O Zr Zr O O", "tags": "000001100110010111111111100010001000000110111110011101001001010011111110221112121112121112222121111112212212211121221112221222122211222211122112111111111111111111111111", "positions_angstrom": [[9.438, 1.567, 7.262], [3.667, 6.087, 7.421], [10.252, 8.343, 5.641], [7.912, 2.169, 7.415], [0.241, 3.894, 8.543], [2.08, 4.053, 11.139], [8.046, 3.501, 13.305], [0.986, 3.529, 7.169], [6.335, 0.138, 7.176], [6.566, 4.959, 11.142], [5.687, 0.132, 15.551], [3.45, 8.221, 8.944], [4.907, 9.695, 5.284], [1.381, 2.492, 10.721], [9.073, 8.654, 8.141], [0.605, 9.304, 15.46], [2.788, 3.908, 14.323], [7.099, 0.852, 12.926], [2.348, 4.119, 12.715], [7.564, 9.781, 11.058], [0.912, 7.378, 12.655], [6.253, 6.507, 10.559], [8.155, 3.291, 14.948], [3.47, 4.122, 10.307], [10.263, 5.038, 9.612], [6.342, 1.71, 7.531], [2.511, 9.424, 8.354], [1.383, 8.343, 5.845], [9.922, 9.422, 12.91], [2.467, 2.821, 7.292], [5.47, 8.047, 7.225], [5.261, 2.635, 6.715], [8.331, 4.785, 15.567], [9.355, 0.16, 6.481], [1.267, 4.969, 6.495], [10.402, 2.577, 6.406], [9.43, 6.233, 8.881], [3.481, 10.419, 5.696], [10.253, 1.352, 8.656], [2.06, 10.477, 9.505], [5.311, 6.27, 9.266], [2.72, 5.62, 6.175], [3.548, 6.619, 15.5], [9.316, 4.067, 10.513], [5.806, 2.043, 9.024], [6.694, 5.617, 13.738], [0.243, 0.309, 12.793], [7.583, 8.795, 5.896], [6.082, 9.27, 6.361], [7.987, 0.728, 11.594], [6.912, 0.952, 16.325], [8.952, 7.688, 9.415], [2.229, 6.995, 5.411], [9.948, 8.164, 10.575], [9.071, 9.065, 6.552], [2.196, 9.582, 5.126], [8.169, -0.011, 16.015], [1.453, 8.596, 7.451], [3.56, 4.339, 5.508], [9.661, 1.067, 11.734], [3.37, 10.364, 7.336], [1.089, 5.218, 10.548], [4.518, 7.212, 8.233], [3.714, 2.834, 6.195], [6.839, 2.336, 15.359], [0.366, 1.132, 14.112], [9.998, 7.932, 12.191], [6.767, 4.392, 12.738], [6.571, 1.068, 17.851], [2.274, 1.005, 10.755], [3.791, 1.502, 10.951], [3.457, 1.497, 5.265], [-0.248, 9.758, 21.837], [3.256, 1.984, 22.046], [8.401, 8.561, 20.082], [3.231, 3.432, 18.262], [1.484, 0.623, 19.992], [6.755, 0.512, 23.426], [4.939, 3.363, 20.28], [6.75, 9.757, 21.839], [0.3, 0.802, 17.708], [6.877, 8.347, 14.114], [1.483, 3.33, 20.224], [5.002, 6.918, 23.857], [6.815, 4.736, 19.702], [3.254, 0.51, 23.425], [6.871, 10.12, 19.719], [3.302, 10.004, 19.7], [3.218, 4.775, 19.787], [1.503, 8.349, 22.322], [8.503, 3.102, 22.342], [8.501, 4.476, 23.811], [1.504, 1.662, 23.861], [8.55, 7.317, 18.416], [5.003, 8.348, 22.322], [-0.24, 10.003, 19.695], [1.657, 2.085, 18.601], [6.343, 8.583, 16.04], [1.19, 7.684, 14.62], [4.946, 7.262, 18.685], [1.56, 7.344, 18.476], [6.752, 5.768, 23.436], [3.252, 5.769, 23.436], [5.021, 8.627, 20.174], [8.502, 6.917, 23.857], [5.001, 9.723, 23.789], [6.606, 8.878, 18.0], [1.501, 4.476, 23.81], [5.004, 3.1, 22.342], [5.004, 5.847, 20.099], [4.866, 7.222, 16.302], [-0.224, 8.571, 18.224], [-0.248, 5.768, 23.435], [3.3, 6.149, 18.314], [3.251, 4.508, 21.856], [-0.246, 0.512, 23.425], [8.52, 3.468, 20.188], [6.312, 3.665, 18.139], [8.597, 0.554, 19.665], [-0.248, 4.51, 21.855], [5.002, 4.476, 23.81], [6.753, 4.51, 21.856], [1.368, 5.867, 19.841], [-0.247, 1.987, 22.046], [8.506, 9.721, 23.79], [1.502, 6.918, 23.855], [3.633, 2.511, 14.373], [3.253, 7.232, 22.04], [-0.248, 7.231, 22.038], [8.503, 8.347, 22.322], [5.114, 0.652, 19.939], [-0.332, 6.031, 17.775], [1.505, 3.1, 22.342], [8.504, 1.66, 23.864], [6.752, 7.231, 22.039], [6.755, 1.986, 22.047], [0.248, 3.547, 17.95], [3.239, 8.626, 18.233], [-0.322, 4.584, 19.721], [5.006, 1.661, 23.864], [1.504, 9.723, 23.79], [8.655, 5.927, 19.834], [6.74, 6.349, 18.33], [3.248, 9.757, 21.837], [9.711, 2.322, 10.172], [7.929, 1.898, 10.449], [5.623, 3.185, 12.558], [3.754, 5.118, 14.866], [6.189, 9.096, 12.463], [7.494, 7.327, 9.955], [10.157, 0.465, 15.927], [7.994, 7.446, 16.168], [9.42, 2.601, 15.643], [3.198, 7.665, 14.32], [5.206, 1.398, 13.889], [5.517, 7.438, 11.613], [10.101, 6.37, 14.909], [1.642, 0.211, 11.998], [1.44, 3.936, 15.189], [3.296, 0.93, 18.181], [5.045, 2.99, 10.545], [8.252, 6.553, 14.536], [2.037, 6.664, 16.247], [1.537, 8.576, 20.148], [-0.093, 4.622, 16.282], [4.961, 2.266, 18.622], [8.737, 7.083, 12.725], [4.688, 10.284, 12.965]]}, "run_times": ["melt and quench of 2 cells with the learned potential PET-MAD, 64 runs (168 atoms): 2,771 to 4,837 s each on 4 vCPUs (AMD EPYC, Intel Xeon).", "r²SCAN relaxation, 128 runs (168 atoms): 106 to 725 s each on 16 vCPUs (AMD EPYC, Intel Xeon).", "HSE06 single point, 4 runs (168 atoms): 511 to 561 s each on 16 vCPUs (AMD EPYC)."]}